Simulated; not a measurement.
{"formula": "ScCuZn", "space_group": "P-62m", "property": "optical response and colour of a metal", "method": {"name": "r²SCAN", "program": "dft", "known_error": "In our tests on 21 metals, its reflectance near 633 nm missed the measured one by 4 percentage points in the median, but by 19 to 28 in copper, TiN and AuAl₂, and in an earlier test by 38 in VN."}, "notes": ["The spectrum is that of independent particles, without local fields or spin–orbit coupling. The free electrons' damping isn't calculated, but taken as 0.1 eV. The transitions between bands are smeared by 0.1 eV, and their lifetimes, which would smooth peaks and dips, are left out.", "A reflectance is a flat surface's at normal incidence, and the colour is that of its mirror reflection in daylight. They and ε are means over polarisations. The film is free-standing and has that mean ε, and the sunlight is AM1.5G. The sphere is far smaller than the wavelength, and a value for a range is a mean over photon energy. The dip is the lowest clear local minimum from 390 to 750 nm, and its place is only rough.", "r²SCAN puts the filled d bands of Cu too high, so any transitions from them begin too low, in a true metal by some tenths of an eV.", "The lowest plasmon is taken as the first energy at which ε₁ rises through zero with an ε₂ under 2, or under 5 if that zero is sharp. The strongest peak of energy loss can lie far higher. Over 8 eV ε₁ often grazes zero, so the plasmon can be many eV wide, and another zero could have counted. Its energy hasn't been tested against measurement."], "caution": "The crystal's structure or ground state is in some doubt; see the notes after the results.", "structure": {"cell": {"a": 6.801, "c": 3.61}, "sites": [["Sc", "3f", 0.4106, 0, 0], ["Cu", "1a", 0, 0, 0], ["Cu", "2d", "1/3", "2/3", 0.5], ["Zn", "3g", 0.7492, 0, 0.5]], "relaxed_in": "r²SCAN", "starting_structure": "a calculated one from the Open Quantum Materials Database"}, "values": {"unscreened_plasma_energy_of_free_electrons_eV": 4.81, "least_unscreened_plasma_energy_over_polarisations_eV": 4.17, "polarisation_of_plasmon_and_onset": "along c", "lowest_plasmon_eV": 12.99, "interband_onset_eV": null, "reflectance_percent": {"450 nm": 51, "550 nm": 62, "633 nm": 52, "650 nm": 50}, "permittivity_at_633_nm": {"ε1": 1.4, "ε2": 18}, "dip_in_reflectance": {"wavelength_nm": 660, "reflectance_percent": 50}, "interband_ε2": {"0.5 eV": 94, "0.75 eV": 43, "1 eV": 24, "1.25 eV": 18, "1.5 eV": 14, "2 eV": 19, "3 eV": 8.5, "5 eV": 9.7}, "colour_CIELAB": {"L*": 81, "a*": -8, "b*": 7, "C*": 10}, "sunlight_absorbed_by_an_opaque_piece_percent": 37, "daylight_through_a_10_nm_film_percent": 24, "width_of_hyperbolic_range_eV": 0.0, "absorption_of_a_small_sphere_in_water_um2_per_um3": {"400 to 700 nm": 21, "700 to 1350 nm": 6.7}, "mean_interband_ε2_from_800_to_2500_nm": 33}, "ground_state": {"method": "r²SCAN", "program": "dft", "energy_above_hull_meV_per_atom": 0, "magnetic_order": "none"}, "notes_on_the_results": {"notes": ["The free electrons' plasma energy is 4.81 eV (4.2 across c and 5.9 along c). The plasmon is given for light polarised along c, where the crystal conducts best. That polarisation's ε₁ first rises through zero at 3.14 eV, but with an ε₂ of 8.2 that is too damped to count as a plasmon. The lowest zero that is sharp, or has little loss, is the plasmon at 12.99 eV.", "Up to 8 eV, the mean ε₂ of the transitions between bands has local peaks of 22 at 2.1 eV, 9.9 at 3.5 eV and 11 at 5.1 eV. For light polarised along c, the ε₂ of the transitions between bands is already over 1 at 0.3 eV, the lowest energy that is looked at, so no onset is given. A clear window, in which it stays under 1 just above the plasmon, is looked for only where the plasmon lies under 5 eV.", "At 633 nm, by axis, ε is 3.8 + 20i across c and −3.6 + 15i along c. Depending on the polarisation, it reflects 50% across c and 54% along c, a contrast of 4 points.", "Between 0.5 and 5 eV, a small sphere of it in water absorbs with its most prominent peak at 3.84 eV, where its cross-section for each volume is 52 μm² per μm³ and ε is −1.7 + 6.9i for the polarisation that absorbs most. The sphere's plasmon needs ε₁ near −3.5 and a small ε₂.", "From 4.16 eV to 4.78 eV, ε₁ is negative for one polarisation and positive for another, and that is the widest of several such stretches. But to count as hyperbolic it has to be larger in size than ε₂ in both, and no such range is 0.05 eV wide. Within that stretch it comes nearest at 4.37 eV, where ε is 1.4 + 6.7i across c and −1.6 + 7.7i along c.", "The remaining notes are on the crystal's structure and ground state.", "Learned potentials relaxed some other structures of this formula and put them higher, and DFT didn't calculate them, so one may still be lower."]}, "run_times": {"this_property": ["r²SCAN single point with independent-particle optics (9 atoms, 588 k-points, 125 bands, k·p interpolation between the k-points): 2.4 min on 4 vCPUs (Intel Xeon)."]}}